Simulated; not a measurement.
{"formula": "NaOH", "space_group": "P2_1/m", "property": "band gap", "method": {"name": "HSE06, without phonons or spin–orbit coupling, but for the values that name the coupling", "program": "dft"}, "structure": {"cell": {"a": 3.328, "b": 3.47, "c": 5.14, "beta": 101.31}, "sites": [["Na", "2e", 0.1919, 0.25, 0.301], ["O", "2e", 0.2914, 0.25, 0.758], ["H", "2e", 0.5072, 0.25, 0.9131]], "relaxed_in": "r²SCAN+rVV10", "starting_structure": "a calculated one from the Materials Project"}, "values": {"band_gap_eV": 5.37, "gap_type": "direct", "valence_top_at": "Γ", "conduction_bottom_at": "Γ", "least_direct_gap_eV": 5.37, "band_gap_with_spin_orbit_eV": 5.37}, "ground_state": {"method": "r²SCAN+rVV10", "program": "dft", "energy_above_hull_meV_per_atom": 10, "band_gap_eV": 4.23, "magnetic_order": "none"}, "notes_on_the_results": {"notes": ["Spin–orbit coupling doesn't change the gap in r²SCAN on this structure, and so is taken not to change HSE06's.", "The remaining notes are on the crystal's structure and ground state.", "The crystal lies 10 meV per atom above another structure of this formula, one from the Materials Project in space group Pbcm."], "on_the_method": {"known_error": "In our tests on crystals other than halides to which it gave 4 to 6 eV, HSE06 missed 14 measured band gaps by 0.4 eV on average, nearly always too narrow, and 28 edges of absorption by as much, either way."}}, "run_times": {"this_property": ["HSE06 single point with band energies (6 atoms, 90 k-points, bands at 5 k-points): 9 s on 16 vCPUs (AMD EPYC).", "r²SCAN single point, 2 runs (6 atoms): 6 s (168 k-points) and 10 s (616 k-points) on 4 vCPUs (AMD EPYC).", "r²SCAN single point with band energies, 2 runs (6 atoms, 168 k-points): 6 s (bands at 6 k-points) and 10 s (bands at 272 k-points) on 4 vCPUs (AMD EPYC).", "r²SCAN+SOC single point with band energies (6 atoms, 168 k-points, with a search for the band edges over many further k-points): 5 s on 16 vCPUs (AMD EPYC).", "Together these used 5.9 vCPU-minutes.", "Of these, the runs added for a study of the band edges with spin–orbit coupling (methods run: r²SCAN, r²SCAN+SOC) used 3.5 vCPU-minutes.", "A calculation may also rest on runs that weren't added for it."]}}